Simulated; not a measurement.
{"material": "amorphous SiO₂ on InAs", "family": "amorphous insulators on silicon, germanium and other cubic channels", "design": {"channel": "InAs", "host": "Si", "guest": "Si", "share": 0.4, "nitrogen": 0}, "what": "one periodic stack of amorphous SiO₂ and InAs(001), with two interfaces", "formula": "In48As40O126Si57", "method": "A stack is periodic, with two abrupt interfaces on InAs(001), and has no native oxide, interlayer, hydrogen or fixed charge. Both of the channel's faces end in In. The insulator has just enough extra anions to take the electrons of the faces' cut bonds. The insulator was melted and quenched between the faces by the learned potential PET-MAD, with every mass set to 25 u, under restraints that keep the channel whole, its back bonds free of anions, the anions apart and the film unpolarised. Then r²SCAN relaxed it for up to about eight steps at one k-point, with the channel's inner planes held, and lined up the two sides by the potentials at their atoms. The insulator's edges are medians over 6 cells of the glass alone, which PET-MAD quenched and r²SCAN relaxed. They are from PBE0 with 1/ε∞ of exact exchange, in one snapshot of PET-MAD's zero-point and 300 K vibrations. The channel's edges are HSE06's at r²SCAN's lattice, with the valence edge raised as spin–orbit coupling raises r²SCAN's. The code is our DFT code, but for the channel's lattice and spin–orbit shift and the glass's ε∞, which are VASP's.", "check_against_measurements": {"summary": "This method failed its check, against internal photoemission from one group on 12 channels and photoemission from seven groups on silicon. Between channels, a change in the insulator's conduction edge over the channel's valence edge was 0.68 eV off (root mean square), where 0.5 was allowed and predicting no change gives 0.70. A change of insulator was 0.69 eV off for electrons, against 0.64, and 0.87 for holes, against 0.92. Without silica, both were about twice as far off as predicting no change. Against internal photoemission, the conduction edges of insulators other than silica lay 0.5 eV too low on silicon, on average, and 0.5 eV too high on germanium. Barriers for holes were 0.7 eV too high on average, and Al₂O₃'s and HfO₂'s on silicon 0.9 to 2.3 eV too high. Nine of the alloy channels weren't compared, SiGe among them. The channel's gap, which the barrier for electrons subtracts, is unchecked, as are the density, the permittivity and the bonds.", "properties": {}}, "caveats": ["The potential feels no long-range field, and it sets where the ions near the interface end up, and so the interface's dipole. Melting eight pairs again in r²SCAN moved their mean barriers by up to 0.7 eV, and the standard errors leave that out.", "A stack has a gap if r²SCAN gives it over 0.3 eV at its one k-point. The others are averaged in, and the mean is unsound if they are the majority.", "By our own rule, a cell is partly crystallised if its cations' strongest Bragg peak is over half a perfect crystal's. Glassy ones have 0.15 to 0.4 of it, and some lie between.", "The hybrid's gaps of these glasses can miss those of real films by about 2 eV either way. Silica's is 9.9 eV against a measured 8.9 (Afanas'ev and Stesmans, 2000)."], "this_stack": {"electron_barrier_ev": 5.203, "hole_barrier_ev": 4.391, "r2scan_gap_at_one_k_point_ev": 0.827}, "mean_of_all_stacks": {"electron_barrier_ev": 5.046, "hole_barrier_ev": 4.548, "percent_with_a_gap": 100.0}, "partly_crystallised": false, "strongest_bragg_peak_of_the_cations": 0.196, "mean_atom_of_the_channel_faces": {"bonds_to_insulator_anions": 2.5, "bonds_to_insulator_cations": 0.188, "bonds_along_the_face": 0.0, "share_with_under_four_bonds": 0.125}, "largest_force_left_ev_angstrom": 0.284, "quench_ps": 13.8, "structure_from_learned_potential": {"lattice_angstrom": [[12.219, 0.0, 0.0], [0.0, 12.219, 0.0], [0.0, 0.0, 34.218]], "sites_fractional": [["In", 0.9878, 0.0388, 0.4272], ["In", 0.2083, 0.226, 0.4529], ["In", 0.0412, 0.4846, 0.4614], ["In", 0.2546, 0.7687, 0.4374], ["In", 0.5058, 0.9999, 0.4558], ["In", 0.671, 0.2662, 0.4758], ["In", 0.501, 0.5105, 0.435], ["In", 0.7602, 0.7508, 0.4438], ["As", 0.1147, 0.3654, 0.4016], ["As", 0.3708, 0.12, 0.4064], ["As", 0.1141, 0.8846, 0.3984], ["As", 0.3666, 0.6311, 0.3956], ["As", 0.6216, 0.359, 0.4055], ["As", 0.8357, 0.1468, 0.3952], ["As", 0.6229, 0.8761, 0.4036], ["As", 0.8852, 0.6099, 0.4074], ["In", 0.9904, 0.2432, 0.355], ["In", 0.257, 0.006, 0.3565], ["In", 0.9874, 0.7403, 0.3574], ["In", 0.2401, 0.4906, 0.3561], ["In", 0.4913, 0.2401, 0.3585], ["In", 0.7447, 0.9928, 0.355], ["In", 0.5058, 0.7566, 0.3555], ["In", 0.7519, 0.499, 0.3599], ["As", 0.125, 0.125, 0.3124], ["As", 0.375, 0.375, 0.3124], ["As", 0.125, 0.625, 0.3124], ["As", 0.375, 0.875, 0.3124], ["As", 0.625, 0.125, 0.3124], ["As", 0.875, 0.375, 0.3124], ["As", 0.625, 0.625, 0.3124], ["As", 0.875, 0.875, 0.3124], ["In", 0.0, 0.0, 0.2678], ["In", 0.25, 0.25, 0.2678], ["In", 0.0, 0.5, 0.2678], ["In", 0.25, 0.75, 0.2678], ["In", 0.5, 0.0, 0.2678], ["In", 0.75, 0.25, 0.2678], ["In", 0.5, 0.5, 0.2678], ["In", 0.75, 0.75, 0.2678], ["As", 0.125, 0.375, 0.2232], ["As", 0.375, 0.125, 0.2232], ["As", 0.125, 0.875, 0.2232], ["As", 0.375, 0.625, 0.2232], ["As", 0.625, 0.375, 0.2232], ["As", 0.875, 0.125, 0.2232], ["As", 0.625, 0.875, 0.2232], ["As", 0.875, 0.625, 0.2232], ["In", 0.0, 0.25, 0.1785], ["In", 0.25, 0.0, 0.1785], ["In", 0.0, 0.75, 0.1785], ["In", 0.25, 0.5, 0.1785], ["In", 0.5, 0.25, 0.1785], ["In", 0.75, 0.0, 0.1785], ["In", 0.5, 0.75, 0.1785], ["In", 0.75, 0.5, 0.1785], ["As", 0.125, 0.125, 0.1339], ["As", 0.375, 0.375, 0.1339], ["As", 0.125, 0.625, 0.1339], ["As", 0.375, 0.875, 0.1339], ["As", 0.625, 0.125, 0.1339], ["As", 0.875, 0.375, 0.1339], ["As", 0.625, 0.625, 0.1339], ["As", 0.875, 0.875, 0.1339], ["In", 0.9967, 0.0027, 0.0913], ["In", 0.2566, 0.2473, 0.0921], ["In", 0.9967, 0.5008, 0.09], ["In", 0.2576, 0.7414, 0.0907], ["In", 0.5101, 0.9982, 0.0891], ["In", 0.7362, 0.2623, 0.0876], ["In", 0.4992, 0.4935, 0.0857], ["In", 0.7595, 0.7407, 0.0916], ["As", 0.1426, 0.3855, 0.0493], ["As", 0.3982, 0.1476, 0.0473], ["As", 0.1401, 0.8845, 0.0544], ["As", 0.3807, 0.6282, 0.0412], ["As", 0.6108, 0.3689, 0.0341], ["As", 0.8671, 0.1301, 0.0477], ["As", 0.6479, 0.8724, 0.0475], ["As", 0.8817, 0.628, 0.0429], ["In", 0.0331, 0.2304, 0.0187], ["In", 0.2843, 0.0074, 0.0095], ["In", 0.0191, 0.7742, 0.0056], ["In", 0.2143, 0.5456, 0.9993], ["In", 0.4738, 0.239, 0.9744], ["In", 0.7924, 0.9757, 0.0002], ["In", 0.5077, 0.779, 0.9991], ["In", 0.7255, 0.5271, 0.0015], ["O", 0.9492, 0.8182, 0.5961], ["O", 0.8773, 0.9725, 0.8639], ["O", 0.4382, 0.1609, 0.8702], ["Si", 0.306, 0.9158, 0.8063], ["O", 0.5732, 0.5237, 0.6136], ["O", 0.9392, 0.74, 0.9563], ["Si", 0.1416, 0.6968, 0.5123], ["O", 0.417, 0.1442, 0.5572], ["Si", 0.8926, 0.0484, 0.557], ["Si", 0.854, 0.7742, 0.7876], ["O", 0.716, 0.8043, 0.7102], ["O", 0.6658, 0.539, 0.7738], ["Si", 0.0524, 0.4108, 0.666], ["O", 0.6667, 0.8315, 0.5629], ["O", 0.2255, 0.571, 0.6195], ["O", 0.0361, 0.1571, 0.4694], ["Si", 0.3766, 0.3827, 0.7213], ["O", 0.1682, 0.9174, 0.9621], ["O", 0.7734, 0.019, 0.9448], ["O", 0.384, 0.4113, 0.6235], ["O", 0.556, 0.5765, 0.4859], ["Si", 0.4287, 0.8142, 0.7367], ["Si", 0.2919, 0.6202, 0.7297], ["O", 0.1915, 0.3764, 0.4867], ["O", 0.3259, 0.8038, 0.6229], ["O", 0.1998, 0.6314, 0.5471], ["Si", 0.4113, 0.1924, 0.5132], ["Si", 0.3777, 0.1323, 0.6022], ["O", 0.3796, 0.3445, 0.8443], ["O", 0.7184, 0.1101, 0.878], ["O", 0.3948, 0.0758, 0.9633], ["Si", 0.2923, 0.3272, 0.6429], ["Si", 0.3656, 0.8188, 0.5128], ["O", 0.2868, 0.2218, 0.6146], ["O", 0.8585, 0.4382, 0.564], ["O", 0.8023, 0.3508, 0.8741], ["Si", 0.1507, 0.117, 0.806], ["O", 0.7482, 0.8559, 0.7837], ["Si", 0.2462, 0.8079, 0.959], ["O", 0.5958, 0.6805, 0.8286], ["Si", 0.9689, 0.4008, 0.7486], ["O", 0.5254, 0.8623, 0.6225], ["Si", 0.3171, 0.7472, 0.8724], ["O", 0.1611, 0.8795, 0.582], ["Si", 0.7023, 0.9003, 0.5233], ["Si", 0.9285, 0.1714, 0.7779], ["O", 0.619, 0.3178, 0.6566], ["O", 0.283, 0.7947, 0.9148], ["Si", 0.2894, 0.8979, 0.5918], ["O", 0.9506, 0.8321, 0.8121], ["Si", 0.67, 0.88, 0.7463], ["O", 0.3949, 0.8677, 0.4701], ["O", 0.2424, 0.6733, 0.6897], ["O", 0.235, 0.2189, 0.803], ["O", 0.4837, 0.1578, 0.6297], ["O", 0.5927, 0.6449, 0.9762], ["O", 0.9306, 0.1643, 0.5392], ["O", 0.4025, 0.9846, 0.8279], ["O", 0.779, 0.1021, 0.6716], ["O", 0.0489, 0.1169, 0.7762], ["O", 0.6848, 0.3628, 0.726], ["O", 0.8773, 0.0649, 0.6035], ["Si", 0.4614, 0.2907, 0.8771], ["O", 0.0669, 0.0593, 0.922], ["Si", 0.6147, 0.4112, 0.6902], ["Si", 0.4984, 0.0093, 0.9443], ["O", 0.2745, 0.6212, 0.8704], ["O", 0.7165, 0.5139, 0.9417], ["O", 0.9323, 0.5582, 0.9153], ["O", 0.1254, 0.6357, 0.4711], ["O", 0.3475, 0.8476, 0.9865], ["O", 0.213, 0.6323, 0.7673], ["O", 0.3064, 0.1396, 0.4919], ["O", 0.0997, 0.1177, 0.8498], ["Si", 0.8423, 0.0975, 0.8595], ["O", 0.7679, 0.2375, 0.9386], ["Si", 0.4876, 0.4403, 0.5945], ["O", 0.3799, 0.33, 0.7647], ["Si", 0.93, 0.2075, 0.4947], ["O", 0.4402, 0.3189, 0.9229], ["O", 0.082, 0.4884, 0.9693], ["O", 0.7345, 0.3986, 0.5038], ["O", 0.7199, 0.9375, 0.6271], ["O", 0.9145, 0.178, 0.8872], ["Si", 0.8614, 0.2839, 0.9082], ["Si", 0.9545, 0.7219, 0.6284], ["Si", 0.9557, 0.8685, 0.8575], ["O", 0.9007, 0.7497, 0.7439], ["O", 0.0578, 0.4877, 0.7627], ["O", 0.7769, 0.8218, 0.4957], ["Si", 0.6007, 0.6157, 0.6455], ["O", 0.8098, 0.6652, 0.8091], ["O", 0.8861, 0.7523, 0.6665], ["O", 0.1775, 0.7075, 0.9783], ["Si", 0.0397, 0.8578, 0.5645], ["O", 0.0918, 0.6826, 0.9001], ["O", 0.8133, 0.1754, 0.476], ["Si", 0.0238, 0.4672, 0.9279], ["Si", 0.941, 0.4863, 0.5961], ["O", 0.5951, 0.946, 0.5023], ["O", 0.237, 0.7865, 0.5], ["O", 0.9464, 0.3398, 0.498], ["O", 0.7, 0.5127, 0.8489], ["O", 0.9146, 0.5385, 0.4968], ["Si", 0.1297, 0.0259, 0.8819], ["O", 0.3, 0.4904, 0.7218], ["O", 0.2296, 0.4375, 0.804], ["O", 0.4283, 0.7084, 0.5255], ["Si", 0.456, 0.5818, 0.5162], ["Si", 0.6503, 0.8358, 0.6095], ["Si", 0.6976, 0.3803, 0.8479], ["Si", 0.8493, 0.8102, 0.7058], ["O", 0.0957, 0.5874, 0.8296], ["O", 0.042, 0.7665, 0.5298], ["O", 0.6844, 0.1571, 0.6075], ["O", 0.255, 0.4318, 0.558], ["O", 0.4847, 0.6745, 0.6571], ["O", 0.9657, 0.9499, 0.9852], ["O", 0.853, 0.4631, 0.7503], ["O", 0.5841, 0.1207, 0.9416], ["Si", 0.2944, 0.4131, 0.5131], ["O", 0.6774, 0.7141, 0.6282], ["O", 0.3299, 0.3009, 0.6877], ["O", 0.1242, 0.1041, 0.9931], ["O", 0.3572, 0.8946, 0.5506], ["Si", 0.856, 0.433, 0.516], ["O", 0.9545, 0.4063, 0.6337], ["Si", 0.7627, 0.0636, 0.6271], ["O", 0.5588, 0.9161, 0.9676], ["O", 0.32, 0.0155, 0.6101], ["O", 0.4054, 0.6832, 0.7387], ["Si", 0.307, 0.3309, 0.8049], ["O", 0.3936, 0.3251, 0.513], ["O", 0.5499, 0.3244, 0.5856], ["Si", 0.7313, 0.4262, 0.7635], ["O", 0.0803, 0.5374, 0.6761], ["O", 0.4475, 0.7564, 0.871], ["Si", 0.5866, 0.2388, 0.6203], ["Si", 0.9635, 0.6887, 0.9148], ["O", 0.3503, 0.5234, 0.4932], ["O", 0.6547, 0.5364, 0.6791], ["O", 0.9078, 0.7663, 0.882], ["O", 0.4194, 0.854, 0.6915], ["O", 0.493, 0.4251, 0.7068], ["O", 0.0835, 0.7201, 0.6394], ["Si", 0.1853, 0.5307, 0.577], ["O", 0.6548, 0.7167, 0.9042], ["O", 0.5275, 0.1708, 0.4892], ["O", 0.8811, 0.9399, 0.7073], ["Si", 0.146, 0.5874, 0.8733], ["O", 0.546, 0.847, 0.7545], ["O", 0.1641, 0.3626, 0.6467], ["O", 0.9946, 0.9694, 0.5462], ["Si", 0.1619, 0.6262, 0.6565], ["O", 0.6887, 0.0071, 0.7338], ["O", 0.2626, 0.0273, 0.8853], ["O", 0.3392, 0.8737, 0.7636], ["O", 0.4668, 0.9709, 0.9007], ["O", 0.0599, 0.4945, 0.5757], ["Si", 0.1498, 0.5358, 0.7908], ["O", 0.2073, 0.9999, 0.799], ["O", 0.4608, 0.508, 0.555], ["O", 0.9574, 0.3504, 0.9308], ["Si", 0.5551, 0.6832, 0.8737], ["Si", 0.6945, 0.6025, 0.8142], ["O", 0.8537, 0.1351, 0.8146], ["O", 0.8628, 0.139, 0.739], ["Si", 0.6278, 0.6064, 0.9316], ["O", 0.0791, 0.9072, 0.8695], ["O", 0.7807, 0.0011, 0.5387], ["O", 0.5277, 0.5726, 0.9006], ["O", 0.5861, 0.3254, 0.8642], ["Si", 0.3905, 0.0391, 0.8708], ["O", 0.7208, 0.3481, 0.802], ["O", 0.9083, 0.6081, 0.6109], ["Si", 0.803, 0.0473, 0.7134], ["O", 0.1199, 0.47, 0.8941], ["O", 0.0071, 0.3555, 0.7057], ["Si", 0.0694, 0.0091, 0.9653], ["Si", 0.4371, 0.7974, 0.6492], ["O", 0.955, 0.3006, 0.7788], ["Si", 0.7124, 0.1198, 0.9257], ["O", 0.2713, 0.8158, 0.8353]]}, "structure_after_r2scan": {"lattice_angstrom": [[12.219, 0.0, 0.0], [0.0, 12.219, 0.0], [0.0, 0.0, 34.218]], "sites_fractional": [["In", 0.9772, 0.0432, 0.4317], ["In", 0.2087, 0.2275, 0.4531], ["In", 0.9936, 0.5031, 0.452], ["In", 0.2759, 0.7916, 0.4314], ["In", 0.52, 0.9931, 0.4532], ["In", 0.6629, 0.2613, 0.4746], ["In", 0.4952, 0.5144, 0.4316], ["In", 0.7461, 0.6806, 0.4652], ["As", 0.1064, 0.3659, 0.4034], ["As", 0.3696, 0.1179, 0.4073], ["As", 0.1121, 0.8935, 0.4009], ["As", 0.3662, 0.6357, 0.3914], ["As", 0.6183, 0.3601, 0.4057], ["As", 0.8321, 0.1457, 0.3931], ["As", 0.6374, 0.8584, 0.4082], ["As", 0.8688, 0.6202, 0.404], ["In", 0.9909, 0.2429, 0.3554], ["In", 0.2564, 0.0082, 0.3561], ["In", 0.9931, 0.7474, 0.3579], ["In", 0.2341, 0.4855, 0.3571], ["In", 0.4875, 0.237, 0.3586], ["In", 0.7399, 0.9848, 0.357], ["In", 0.5136, 0.7644, 0.3562], ["In", 0.748, 0.4946, 0.3585], ["As", 0.125, 0.125, 0.3124], ["As", 0.375, 0.375, 0.3124], ["As", 0.125, 0.625, 0.3124], ["As", 0.375, 0.875, 0.3124], ["As", 0.625, 0.125, 0.3124], ["As", 0.875, 0.375, 0.3124], ["As", 0.625, 0.625, 0.3124], ["As", 0.875, 0.875, 0.3124], ["In", 0.0, 0.0, 0.2678], ["In", 0.25, 0.25, 0.2678], ["In", 0.0, 0.5, 0.2678], ["In", 0.25, 0.75, 0.2678], ["In", 0.5, 0.0, 0.2678], ["In", 0.75, 0.25, 0.2678], ["In", 0.5, 0.5, 0.2678], ["In", 0.75, 0.75, 0.2678], ["As", 0.125, 0.375, 0.2232], ["As", 0.375, 0.125, 0.2232], ["As", 0.125, 0.875, 0.2232], ["As", 0.375, 0.625, 0.2232], ["As", 0.625, 0.375, 0.2232], ["As", 0.875, 0.125, 0.2232], ["As", 0.625, 0.875, 0.2232], ["As", 0.875, 0.625, 0.2232], ["In", 0.0, 0.25, 0.1785], ["In", 0.25, 0.0, 0.1785], ["In", 0.0, 0.75, 0.1785], ["In", 0.25, 0.5, 0.1785], ["In", 0.5, 0.25, 0.1785], ["In", 0.75, 0.0, 0.1785], ["In", 0.5, 0.75, 0.1785], ["In", 0.75, 0.5, 0.1785], ["As", 0.125, 0.125, 0.1339], ["As", 0.375, 0.375, 0.1339], ["As", 0.125, 0.625, 0.1339], ["As", 0.375, 0.875, 0.1339], ["As", 0.625, 0.125, 0.1339], ["As", 0.875, 0.375, 0.1339], ["As", 0.625, 0.625, 0.1339], ["As", 0.875, 0.875, 0.1339], ["In", 0.9997, 0.0003, 0.0907], ["In", 0.258, 0.2459, 0.0914], ["In", 0.999, 0.4986, 0.0891], ["In", 0.2594, 0.7396, 0.0901], ["In", 0.5116, 0.9969, 0.0885], ["In", 0.7401, 0.2583, 0.0869], ["In", 0.5012, 0.4918, 0.0855], ["In", 0.7617, 0.7383, 0.0911], ["As", 0.1431, 0.3813, 0.0474], ["As", 0.4045, 0.1503, 0.0459], ["As", 0.1432, 0.8835, 0.053], ["As", 0.3836, 0.6256, 0.0408], ["As", 0.6113, 0.3637, 0.0338], ["As", 0.871, 0.1266, 0.0459], ["As", 0.6519, 0.8729, 0.0472], ["As", 0.8846, 0.6271, 0.0416], ["In", 0.0346, 0.2278, 0.0145], ["In", 0.2894, 0.0062, 0.0089], ["In", 0.0233, 0.7713, 0.004], ["In", 0.2175, 0.5414, 0.9988], ["In", 0.477, 0.2345, 0.9711], ["In", 0.7968, 0.9708, 0.9986], ["In", 0.512, 0.7761, 0.9998], ["In", 0.7267, 0.5235, 0.0019], ["O", 0.9607, 0.8197, 0.5919], ["O", 0.8842, 0.9665, 0.8613], ["O", 0.4483, 0.1519, 0.8673], ["Si", 0.3121, 0.9044, 0.8061], ["O", 0.5811, 0.5219, 0.6131], ["O", 0.9481, 0.7341, 0.9539], ["Si", 0.1379, 0.6978, 0.5102], ["O", 0.4303, 0.1338, 0.5553], ["Si", 0.897, 0.058, 0.5559], ["Si", 0.8641, 0.7679, 0.785], ["O", 0.7249, 0.7991, 0.7077], ["O", 0.6764, 0.5347, 0.7724], ["Si", 0.0619, 0.4088, 0.6627], ["O", 0.6687, 0.8353, 0.564], ["O", 0.2301, 0.5689, 0.6173], ["O", 0.0303, 0.1742, 0.4703], ["Si", 0.3838, 0.3769, 0.7174], ["O", 0.1722, 0.91, 0.9601], ["O", 0.7781, 0.012, 0.9429], ["O", 0.3913, 0.4106, 0.6175], ["O", 0.5851, 0.5928, 0.4806], ["Si", 0.4359, 0.8047, 0.7358], ["Si", 0.3002, 0.6124, 0.7277], ["O", 0.2223, 0.378, 0.4812], ["O", 0.3325, 0.8006, 0.6214], ["O", 0.1884, 0.6513, 0.5503], ["Si", 0.4136, 0.1863, 0.5122], ["Si", 0.3876, 0.1287, 0.5998], ["O", 0.3905, 0.3339, 0.8395], ["O", 0.7258, 0.1042, 0.8761], ["O", 0.4008, 0.0712, 0.962], ["Si", 0.3015, 0.3257, 0.638], ["Si", 0.3691, 0.8077, 0.51], ["O", 0.2955, 0.22, 0.6097], ["O", 0.8588, 0.4492, 0.563], ["O", 0.8108, 0.3428, 0.8724], ["Si", 0.1591, 0.1071, 0.804], ["O", 0.7569, 0.8478, 0.7813], ["Si", 0.2522, 0.8024, 0.9589], ["O", 0.6091, 0.6762, 0.8281], ["Si", 0.9791, 0.3951, 0.7456], ["O", 0.5322, 0.8638, 0.6243], ["Si", 0.3251, 0.7377, 0.8724], ["O", 0.1657, 0.8879, 0.5827], ["Si", 0.7085, 0.8984, 0.5239], ["Si", 0.9381, 0.166, 0.7765], ["O", 0.6267, 0.3167, 0.6553], ["O", 0.2939, 0.784, 0.9153], ["Si", 0.2952, 0.8949, 0.5905], ["O", 0.9597, 0.827, 0.8096], ["Si", 0.6781, 0.8728, 0.7441], ["O", 0.399, 0.869, 0.4694], ["O", 0.2504, 0.6685, 0.6884], ["O", 0.2445, 0.2073, 0.7998], ["O", 0.4898, 0.1582, 0.6285], ["O", 0.5956, 0.641, 0.9757], ["O", 0.9235, 0.1793, 0.5391], ["O", 0.4095, 0.9737, 0.8268], ["O", 0.7857, 0.1023, 0.6712], ["O", 0.0562, 0.1069, 0.7747], ["O", 0.6904, 0.3597, 0.7246], ["O", 0.8829, 0.0676, 0.6027], ["Si", 0.4707, 0.2822, 0.8732], ["O", 0.0757, 0.0549, 0.9204], ["Si", 0.622, 0.41, 0.6889], ["Si", 0.5044, 0.0041, 0.9431], ["O", 0.2833, 0.6113, 0.8701], ["O", 0.725, 0.5132, 0.942], ["O", 0.9387, 0.5524, 0.9128], ["O", 0.0953, 0.6162, 0.478], ["O", 0.3512, 0.8446, 0.987], ["O", 0.2241, 0.6234, 0.7661], ["O", 0.3021, 0.1413, 0.4936], ["O", 0.1087, 0.1118, 0.8479], ["Si", 0.8503, 0.0922, 0.8582], ["O", 0.7736, 0.2309, 0.9371], ["Si", 0.5013, 0.4383, 0.5912], ["O", 0.3851, 0.32, 0.76], ["Si", 0.9241, 0.2231, 0.4945], ["O", 0.4471, 0.3113, 0.9188], ["O", 0.0845, 0.4846, 0.9683], ["O", 0.7107, 0.3825, 0.5119], ["O", 0.7291, 0.9364, 0.6279], ["O", 0.9221, 0.1704, 0.8869], ["Si", 0.8682, 0.2772, 0.9071], ["Si", 0.9681, 0.7263, 0.6253], ["Si", 0.9635, 0.863, 0.8553], ["O", 0.9099, 0.7451, 0.7409], ["O", 0.0664, 0.483, 0.7601], ["O", 0.7789, 0.8108, 0.4989], ["Si", 0.6071, 0.6145, 0.6449], ["O", 0.8219, 0.6586, 0.8069], ["O", 0.8952, 0.7544, 0.6627], ["O", 0.1829, 0.7028, 0.9783], ["Si", 0.0488, 0.8714, 0.5616], ["O", 0.0995, 0.6755, 0.8978], ["O", 0.8112, 0.1827, 0.4752], ["Si", 0.0287, 0.4616, 0.9267], ["Si", 0.9525, 0.4868, 0.5931], ["O", 0.6027, 0.945, 0.5024], ["O", 0.2504, 0.7572, 0.4926], ["O", 0.9276, 0.3599, 0.4955], ["O", 0.7114, 0.5062, 0.8472], ["O", 0.8466, 0.5506, 0.4925], ["Si", 0.1376, 0.0205, 0.8804], ["O", 0.3052, 0.4831, 0.7186], ["O", 0.2368, 0.4257, 0.8011], ["O", 0.4444, 0.7049, 0.5226], ["Si", 0.4864, 0.5833, 0.5127], ["Si", 0.6563, 0.8366, 0.6105], ["Si", 0.7076, 0.3739, 0.8457], ["Si", 0.8581, 0.8069, 0.7031], ["O", 0.1061, 0.5767, 0.8281], ["O", 0.0563, 0.7951, 0.5227], ["O", 0.6901, 0.1537, 0.6067], ["O", 0.2745, 0.4564, 0.5513], ["O", 0.4901, 0.6721, 0.6556], ["O", 0.9703, 0.946, 0.9831], ["O", 0.8624, 0.4557, 0.7474], ["O", 0.59, 0.1152, 0.9397], ["Si", 0.3181, 0.414, 0.5092], ["O", 0.6833, 0.7133, 0.6277], ["O", 0.3421, 0.2979, 0.6823], ["O", 0.1295, 0.0982, 0.9917], ["O", 0.3527, 0.8815, 0.5478], ["Si", 0.8278, 0.4376, 0.5169], ["O", 0.9639, 0.4055, 0.6304], ["Si", 0.7697, 0.063, 0.6269], ["O", 0.5631, 0.9121, 0.9675], ["O", 0.3332, 0.0109, 0.6082], ["O", 0.4153, 0.6731, 0.7367], ["Si", 0.3154, 0.32, 0.8009], ["O", 0.4096, 0.32, 0.516], ["O", 0.5624, 0.3218, 0.584], ["Si", 0.741, 0.4218, 0.7617], ["O", 0.0871, 0.5357, 0.6733], ["O", 0.4553, 0.7482, 0.8694], ["Si", 0.5942, 0.2372, 0.6193], ["Si", 0.9712, 0.6825, 0.9124], ["O", 0.3898, 0.5161, 0.4873], ["O", 0.6621, 0.5357, 0.6783], ["O", 0.9159, 0.7608, 0.8797], ["O", 0.421, 0.8483, 0.6914], ["O", 0.5, 0.4245, 0.7049], ["O", 0.095, 0.7244, 0.6388], ["Si", 0.1911, 0.5372, 0.5736], ["O", 0.6617, 0.7149, 0.9042], ["O", 0.5235, 0.162, 0.4849], ["O", 0.8879, 0.9369, 0.7054], ["Si", 0.1544, 0.5784, 0.8721], ["O", 0.5544, 0.8385, 0.7524], ["O", 0.1737, 0.361, 0.6432], ["O", 0.0055, 0.9874, 0.5461], ["Si", 0.1692, 0.6255, 0.6546], ["O", 0.6954, 0.0006, 0.7322], ["O", 0.2707, 0.0208, 0.8839], ["O", 0.3466, 0.8596, 0.764], ["O", 0.4736, 0.9636, 0.8998], ["O", 0.0704, 0.4846, 0.5711], ["Si", 0.1592, 0.5267, 0.7889], ["O", 0.214, 0.9889, 0.7979], ["O", 0.4921, 0.5064, 0.5503], ["O", 0.9629, 0.3444, 0.9301], ["Si", 0.5653, 0.6787, 0.8728], ["Si", 0.7062, 0.5972, 0.813], ["O", 0.8643, 0.1339, 0.8139], ["O", 0.8691, 0.1336, 0.7385], ["Si", 0.6352, 0.6041, 0.9314], ["O", 0.086, 0.9022, 0.868], ["O", 0.7911, 0.9993, 0.537], ["O", 0.5388, 0.5674, 0.8994], ["O", 0.5955, 0.3181, 0.8611], ["Si", 0.3986, 0.031, 0.8692], ["O", 0.7325, 0.343, 0.8], ["O", 0.9283, 0.6105, 0.6076], ["Si", 0.8093, 0.0434, 0.7123], ["O", 0.1263, 0.4623, 0.8934], ["O", 0.0176, 0.352, 0.7024], ["Si", 0.0756, 0.0031, 0.9635], ["Si", 0.4419, 0.7952, 0.6487], ["O", 0.9684, 0.2943, 0.7757], ["Si", 0.7182, 0.1135, 0.9238], ["O", 0.2763, 0.8069, 0.8359]]}, "definitions": "The barrier for holes is the channel's valence edge less the insulator's, and that for electrons is the insulator's conduction edge less the channel's. By our own rule, the glass's valence edge passes over one filled level for every 20 anions, which in oxides usually puts it 0.2 to 0.7 eV under the highest, and with nitrogen can put it further. Its conduction edge passes over up to as many empty levels that are spread over fewer than ten atoms.", "run_times": ["r²SCAN and HSE06 on the channel's crystal in our DFT code (8 atoms): 52 s on 16 vCPUs (AMD EPYC).", "melt, quench and vibrations of the glass with PET-MAD, 6 runs (117 atoms): 2,438 to 2,602 s each on 4 vCPUs (AMD EPYC).", "r²SCAN relaxation of the glass in our DFT code, 6 runs (117 atoms): 114 to 294 s each on 16 vCPUs (AMD EPYC, Intel Xeon).", "levels of the glass in our DFT code, once with HSE06 and twice with dielectric-dependent PBE0, 6 runs (117 atoms): 205 to 374 s each on 16 vCPUs (AMD EPYC, Intel Xeon).", "melt and quench of the insulator on the channel with PET-MAD, 10 runs (271 atoms): 592 to 1,949 s each on 16 vCPUs (AMD EPYC, Intel Xeon).", "r²SCAN relaxation of the stack in our DFT code, 10 runs (271 atoms): 234 to 738 s each on 16 vCPUs (AMD EPYC, Intel Xeon)."]}